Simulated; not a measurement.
{"formula": "LuNpO4", "space_group": "P4/mmm", "property": "relaxed structure and formation energy", "method": {"name": "r²SCAN+U (U = 1 eV on Np)", "program": "dft", "known_error": "On 18 oxides and halides of Np and Pu in our tests, each left out of the fit of its elements' energies, it missed measured formation enthalpies by 0.04 eV per atom on average, but, partly against estimated enthalpies, it put some halides 0.05 to 0.27 too low."}, "notes": ["A learned potential took the relaxation's first steps, and DFT finished it. No distortion of lower symmetry was looked for, except any that an order of spins or orbitals brings, so the crystal may be unstable against one.", "The values with spin–orbit coupling rest on a further run, with no atom moved and the spins started along c. All the others leave it out.", "The hull is built from a list of measured and predicted phases of these elements, in the same method. Most of those were relaxed by a learned potential and then loosely by DFT, which in a few left the potential's cell as it was.", "The energies of the metals with a U, and of O₂, F₂ and Cl₂, each have a shift that is fitted to measured formation enthalpies.", "The formation energy is relative to hcp Lu (ferromagnetic in r²SCAN, unlike the real metal; the moments lower that metal by about 25 meV per Lu atom), Np's fitted energy and O₂'s fitted energy.", "The moments on neptunium are the spins alone, without the orbital moment, which opposes the spin and is usually as large or larger. The real moments on neptunium, and their order, may be quite different, or they may vanish.", "Neptunium has no stable isotope, so this crystal is radioactive.", "The formation energy isn't corrected for spin–orbit coupling.", "In our tests on NpO₂ and PuO₂, the gap in r²SCAN+U was 0.9 to 1.4 eV too narrow (against the measured gaps in McCleskey et al., J. Appl. Phys. 113, 013515, 2013).", "With spin–orbit coupling a gap in r²SCAN+U is usually too narrow, so it needn't be nearer the real one than the gap without.", "r²SCAN+U can choose the wrong magnetic order, or give one to a crystal that really has none."], "caution": "Some of these results are doubtful; see the notes after them.", "values": {"formation_energy_eV_per_atom": -3.559, "energy_above_hull_meV_per_atom": 51, "band_gap_eV": 0.95, "gap_is_direct": false, "least_direct_gap_eV": 1.1, "density_g_per_cm3": 10.75, "volume_Å3_per_atom": 12.25, "magnetic_order": "ferromagnetic", "kind_of_order_is_decided_in_this_method": false, "net_moment_μB_per_formula_unit": 2.0, "band_gap_with_spin_orbit_eV": 0.72, "dimensions_of_bonding": 3, "is_polar": false, "nearest_neighbours_Å": {"Np–O": 2.26, "Lu–O": 2.31}, "neighbours": {"Lu": "8 O at 2.31 Å [LuO₈ cube]", "Np": "8 O at 2.26 Å [NpO₈ cube]", "O": "2 Np at 2.26 Å and 2 Lu at 2.31 Å"}, "shortest_distances_of_other_pairs_Å": {"Lu–Np": 3.73, "Lu–Lu": 3.73, "Np–Np": 3.73}, "lowest_mixture_of_other_formulas": [{"formula": "Lu6NpO12", "space_group": "R-3", "share_of_atoms": 0.5, "formation_energy_eV_per_atom": -3.79, "structure_is_by_analogy": true}, {"formula": "Np2O5", "space_group": "C2/c", "share_of_atoms": 0.368, "formation_energy_eV_per_atom": -3.232, "structure_is_from": "the Materials Project"}, {"formula": "LuNp4O10", "space_group": "P1", "share_of_atoms": 0.132, "formation_energy_eV_per_atom": -3.626, "structure_is_by_analogy": true}], "energy_above_that_mixture_meV_per_atom": 3}, "structure": {"cell": {"a": 3.734, "c": 5.273}, "sites": [["Lu", "1a", 0, 0, 0], ["Np", "1d", 0.5, 0.5, 0.5], ["O", "4i", 0, 0.5, 0.2578]], "relaxed_in": "r²SCAN+U (U = 1 eV on Np)", "before_relaxation": {"source": "a calculated one, made by putting other elements into a structure from the Materials Project or the Crystallography Open Database and relaxing it with the learned potential PET-OMat", "space_group": "P4/mmm", "cell": {"a": 3.729, "c": 5.265}, "sites": [["Lu", "1a", 0, 0, 0], ["Np", "1d", 0.5, 0.5, 0.5], ["O", "4i", 0, 0.5, 0.2569]]}}, "notes_on_the_results": {"notes": ["Through its 8 O, Lu shares edges with 4 Lu and 8 Np. Through its 8 O, Np shares edges with 8 Lu and 4 Np.", "The crystal lies 51 meV per atom above another structure of this formula, one built by analogy with a form of TlNpO₄, in space group C2/c. That structure has a formation energy of −3.611 eV per atom and 12.6 Å³ per atom, and is listed with 12 atoms in its primitive cell. On its own mesh of k-points, that structure's gap is 1.6 eV in r²SCAN+U (a full calculation may find another magnetic order, and a gap that differs by about 1 eV).", "The relaxed crystal is itself among the listed phases, one built by analogy with a form of LuPaO₄.", "The magnetic order is undecided, since the lowest states are too close to rank with confidence.", "The gap depends on the order: in r²SCAN+U and on the same k-points, another state, with opposed spins and no net moment, has a gap that is 0.06 eV wider.", "Occupations of the f shells' natural orbitals, out of 1 for each spin, with U = 1 eV on Np: Np, majority 0.98 × 2, 0.23, 0.22 × 2, 0.12, 0.10 and minority 0.22, 0.12 × 3, 0.06, 0.05 × 2. These 5f orbitals are found without spin–orbit coupling, which would mix them, so the real states are combinations of them.", "The electrons with a U may settle in several states, and this is the lowest that a search found in this cell.", "The band gap is indirect, from M to Z. Both edges of the gap belong to the majority spin. The least direct gap within one spin lies at Γ."]}, "run_times": {"relaxation_and_ground_state": ["r²SCAN+U single point, 15 runs: from 14 s (6 atoms, 64 k-points, spin-polarised, light settings) to 80 s (12 atoms, 128 k-points, spin-polarised, light settings) on 4 vCPUs (Intel Xeon), summing to 9.8 min.", "r²SCAN+U single point (24 atoms, 64 k-points, spin-polarised, light settings): 47 s on 16 vCPUs (Intel Xeon).", "r²SCAN+U search for the lowest filling of the orbitals, 2 runs (6 atoms, 32 k-points, spin-polarised, light settings): 9 to 11 s each on 4 vCPUs (Intel Xeon).", "r²SCAN+U relaxation, 2 runs (6 atoms, spin-polarised): 45 s (256 k-points, 2 steps) and 56 s (108 k-points, 6 steps) on 4 vCPUs (Intel Xeon).", "r²SCAN+U single point with band energies, 3 runs (6 atoms, spin-polarised): from 21 s (150 k-points, bands at 15 k-points) to 60 s (512 k-points, bands at 157 k-points) on 4 vCPUs (Intel Xeon), summing to 2.1 min.", "r²SCAN+U+SOC single point with band energies (6 atoms, 150 k-points, bands at 15 k-points): 99 s on 4 vCPUs (Intel Xeon).", "r²SCAN+U+SOC single point with band energies (6 atoms, 150 k-points, with a search for the band edges over many further k-points): 72 s on 16 vCPUs (Intel Xeon).", "Together these used 94 vCPU-minutes."]}}